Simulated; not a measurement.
{"formula": "LuOI", "space_group": "P4/nmm", "property": "band gap under pressure", "method": {"name": "r²SCAN+rVV10, from cells of slightly less and more volume with the shape and atoms relaxed, at 0 K", "program": "dft", "known_error": "In our tests of r²SCAN on nine mostly stiff crystals without moments, the gap's dE/d ln V was on average 1.0 eV from the measured one and its dE/dP 7 meV per GPa, though a soft crystal's error per GPa can be many times that."}, "notes": ["Its molecules, chains or layers are only weakly bound to one another, so the modulus, and any slope per GPa, is rough.", "The slopes leave out spin–orbit coupling, which can change them.", "The remaining notes are on the crystal's structure and ground state.", "The gap in r²SCAN+rVV10 is typically 20 to 30% too narrow, by our tests.", "With spin–orbit coupling a gap in r²SCAN+rVV10 is usually too narrow, so it needn't be nearer the real one than the gap without."], "caution": "Some of these results are doubtful; see the notes after them.", "structure": {"origin_choice": 2, "cell": {"a": 3.842, "c": 9.159}, "sites": [["Lu", "2c", 0.25, 0.25, 0.116], ["O", "2a", 0.75, 0.25, 0], ["I", "2c", 0.25, 0.25, 0.6788]], "relaxed_in": "r²SCAN+rVV10", "starting_structure": "a measured one from the Crystallography Open Database"}, "values": {"gap_slope_with_pressure_meV_per_GPa": 7.2, "gap_slope_with_log_volume_eV": -0.21, "least_direct_gap_slope_with_log_volume_eV": 1.94, "hydrostatic_bulk_modulus_GPa": 29.6}, "ground_state": {"method": "r²SCAN+rVV10", "program": "dft", "energy_above_hull_meV_per_atom": 0, "band_gap_eV": 3.62, "band_gap_with_spin_orbit_eV": 3.42, "magnetic_order": "none"}, "notes_on_the_results": {"notes": ["With 2% less and more volume (steps of 0.02 in ln V), and the shape and atoms relaxed, the pressure changes by +0.67 and −0.51 GPa, which is a bulk modulus of 29.6 GPa. Each 1% of volume changes a by 0.11% and c by 0.79%.", "The r²SCAN+rVV10 gap changes by +7 meV when squeezed and by −1 meV when stretched, so dE/d ln V is −0.21 eV and dE/dP is 7.2 meV per GPa. The two sides differ, so that slope is rough.", "The least direct gap changes by −42 meV when squeezed and by +36 meV when stretched, so its dE/d ln V is 1.94 eV and its dE/dP is −65.6 meV per GPa.", "A slope of under 1 eV in the volume is within the method's error, so even its sign is unsure."]}, "run_times": {"this_property": ["r²SCAN+rVV10 relaxation in a fixed cell, 5 runs (6 atoms, 294 k-points): from 11 s (1 step) to 20 s (4 steps) on 4 vCPUs (AMD EPYC), summing to 75 s.", "r²SCAN+rVV10 single point with band energies, 3 runs (6 atoms, 72 k-points, bands at 27 k-points): 8 s each on 4 vCPUs (AMD EPYC), summing to 24 s.", "Together these used 6.6 vCPU-minutes."]}}